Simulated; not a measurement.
{"formula": "YRhB4", "space_group": "Pbam", "property": "Bader charges", "method": {"name": "r²SCAN, with Bader's analysis of the density", "program": "our DFT code", "known_error": "In our tests on over 100 crystals, our DFT code's and VASP's mean charges of an element differed by 0.01 e in the median, and by about 0.3 e at most, in perchlorates, where our DFT code's match a calculation with all the electrons."}, "notes": ["A Bader charge is not an oxidation state: in a salt it's usually smaller, and in an alloy it also counts how the atoms share the space.", "Our own script averages the atoms' charges, and gives any maximum of the density on a bond between two like atoms of a non-metal or metalloid to those atoms.", "Electrons between the atoms, as in an electride, count as an atom's unless the density has a maximum there.", "The remaining notes are on the crystal's structure and ground state.", "A real form can lie above another if it is made at high pressure or temperature. DFT can also misrank two forms, as r²SCAN puts rutile above anatase, and hcp Co above bcc."], "structure": {"cell": {"a": 5.954, "b": 11.547, "c": 3.557}, "sites": [["Y", "4g", 0.131, 0.1489, 0], ["Rh", "4g", 0.142, 0.4057, 0], ["B", "4h", 0.0224, 0.6922, 0.5], ["B", "4h", 0.112, 0.5467, 0.5], ["B", "4h", 0.1368, 0.9692, 0.5], ["B", "4h", 0.2109, 0.8132, 0.5]], "relaxed_in": "r²SCAN", "starting_structure": "a calculated one from the Materials Project"}, "values": {"mean_charges_e": {"Y": 1.82, "Rh": -0.16, "B": -0.42}, "mean_basin_volumes_Å3": {"Y": 12.5, "Rh": 14.4, "B": 8.6}}, "ground_state": {"method": "r²SCAN", "program": "our DFT code", "energy_above_hull_meV_per_atom": 7, "magnetic_order": "none"}, "notes_on_the_results": {"notes": ["The remaining notes are on the crystal's structure and ground state.", "The crystal lies 7 meV per atom above another structure of this formula, one built by analogy with a form of YNiB₄, in space group I4/mmm."]}, "run_times": {"this_property": ["Our DFT code, r²SCAN single point with Bader charges (24 atoms, 360 k-points): 21 s on 16 vCPUs (AMD EPYC)."]}}